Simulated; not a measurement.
{"formula": "Na3GaBr4", "space_group": "Cmmm", "property": "band gap", "method": {"name": "HSE06, without phonons or spin–orbit coupling, but for the values that name the coupling", "program": "dft", "known_error": "In our tests on 31 oxides and halides of Zn, Cd, Ga, In, Ge, Sn or Sb, HSE06's gap was nearly always narrower than the measured one, by 0.55 eV on average."}, "notes": ["HSE06's band edges were sought on its k-mesh, at points where the ground state's bands lie at or near their edges, and where its own levels pointed to a narrower gap. So a place that symmetry doesn't fix is usually taken from those bands, and is only rough.", "Coordinates of k are in the reciprocal axes of the conventional cell."], "structure": {"cell": {"a": 8.517, "b": 12.001, "c": 4.222}, "sites": [["Na", "2a", 0, 0, 0], ["Na", "4f", 0.25, 0.25, 0.5], ["Ga", "2b", 0.5, 0, 0], ["Br", "4h", 0.2378, 0, 0.5], ["Br", "4i", 0, 0.2443, 0]], "relaxed_in": "r²SCAN+rVV10", "starting_structure": "a calculated one from the Alexandria database"}, "values": {"band_gap_eV": 3.96, "gap_type": "indirect", "valence_top_at": "near k = (0.64, 0.01, 0.08)", "conduction_bottom_at": "zone-boundary point k = (0.5, 0.5, 0)", "least_direct_gap_eV": 4.02, "least_direct_gap_at": "zone-boundary point k = (0.5, 0.5, 0)", "band_gap_with_spin_orbit_eV": 3.95}, "ground_state": {"method": "r²SCAN+rVV10", "program": "dft", "energy_above_hull_meV_per_atom": 65, "band_gap_eV": 3.49, "magnetic_order": "none"}, "notes_on_the_results": {"notes": ["The gap with spin–orbit coupling is HSE06's, less the 0.01 eV that the coupling takes from the gap in r²SCAN on this structure."]}, "run_times": {"this_property": ["HSE06 single point with band energies (8 atoms, 45 k-points, bands at 8 k-points): 17 s on 16 vCPUs (Intel Xeon).", "r²SCAN single point, 2 runs (8 atoms): 7 s (54 k-points) and 13 s (180 k-points) on 4 vCPUs (Intel Xeon).", "r²SCAN single point with band energies, 3 runs (8 atoms, 54 k-points): from 8 s (bands at 41 k-points) to 11 s (bands at 74 k-points) on 4 vCPUs (Intel Xeon), summing to 27 s.", "r²SCAN+SOC single point with band energies (8 atoms, 54 k-points, with a search for the band edges over many further k-points): 7 s on 16 vCPUs (Intel Xeon).", "Together these used 9.5 vCPU-minutes.", "Of these, the runs added for a study of the band edges with spin–orbit coupling (methods run: r²SCAN, r²SCAN+SOC) used 5.0 vCPU-minutes.", "A calculation may also rest on runs that weren't added for it."]}}